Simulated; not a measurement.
{"material": "amorphous In₃₇Zn₃₇Mg₂₆ oxide", "family": "amorphous oxide semiconductors", "design": {"base": "In", "second": "Mg", "second_percent": 26, "third": "Zn", "third_percent": 37, "fourth": null, "fourth_percent": 0}, "nominal_atomic_percent": {"In": 16.93, "Mg": 11.9, "O": 54.23, "Zn": 16.93}, "method": "One cell of this glass, which learned potentials quenched from the melt and DFT then relaxed. One cell's values scatter about the glass's. Springs kept the hot anions from pairing. So fast a quench leaves more disorder than a real glass has, and the composition may really crystallise or unmix. VASP then calculated the cells in r²SCAN+rVV10 at one k-point, without spin. A cell counts as relaxed if no force is over 0.15 eV/Å. A learned potential proposes how the ions follow a strain or a field, and directions in which it slides are pinned. That can leave one cell's modulus a fifth too high. The moduli are Voigt's averages, an upper bound. Neighbours are counted within 1.32 times the cation's usual distance to its three nearest anions, and their means are over the cations. The mean bond length averages each kind of bond's median. The formation energy is from the elements' crystals and molecules, whose runs had their own cutoff and k-meshes, with no correction. The electrons' responses are plain r²SCAN's. ε∞ is from our DFT code, by perturbation theory on a 3×3×3 mesh, with the cells as VASP had relaxed them. The ions' part of κ is VASP's, with Born charges from a finite field at one k-point. The spectrum is VASP's, of independent electrons on a 3×3×3 mesh, with the empty bands raised by HSE06's shift. Tauc's line is fitted where α is 30,000 to 200,000 per cm, and no gap is given where it ends well below the cells' lowest transitions. The index is at 633 nm, from our DFT code's ε∞, with that spectrum's dispersion.", "check_against_measurements": {"summary": "Against measurements on dense films and bulk glasses of oxides and oxynitrides, this method's mean error, and its root-mean-square error in a change, were: density 1% low and 5% (45 cases); Young's modulus 18% low and 21% (29 cases); index 1% high and 3% (34 cases); dielectric constant κ 3% low and 37% (76 cases); Tauc gap 13% low and 23% (31 cases, and 1 with no value). Over amorphous materials of all sorts, they were 1% high and 2% for 50 bond lengths, and 1% high and 13% for 53 coordination numbers. No formation energy or thermal conductivity was compared. Those cases had ε∞ from VASP's finite field at one k-point, so the index and κ with our DFT code's ε∞ haven't been compared with measurements.", "properties": {"density": {"bar": "met", "least_change_taken_as_resolved": "12%"}, "Young's modulus": {"bar": "missed, with an error in a change of 21% (23% among films), against a bar of 11% and 64% for predicting no change", "least_change_taken_as_resolved": "26%"}, "refractive index": {"bar": "missed, with an error in a change of 4.1% among films, against a bar of 3.5% and 19% for predicting no change", "least_change_taken_as_resolved": "7%"}, "dielectric constant κ": {"bar": "missed, with an error in a change of 37% (45% among films), against a bar of 15% and 90% for predicting no change", "least_change_taken_as_resolved": "57%"}, "mean bond length": {"bar": "missed, with an error in a change of 2.7% among films, against a bar of 2% and 22% for predicting no change", "least_change_taken_as_resolved": "4%"}, "mean coordination number": {"bar": "missed, with an error in a change of 13% (15% among films), against a bar of 10% and 69% for predicting no change", "least_change_taken_as_resolved": "17%"}}}, "atoms_in_the_cell": {"In": 16, "Mg": 12, "O": 53, "Zn": 17}, "density_g_per_cm3": 5.572, "youngs_modulus_gpa": 113.753, "mean_coordination": 4.756, "mean_bond_length_angstrom": 2.057, "formation_energy_ev_per_atom": -1.943, "static_dielectric_constant": 12.898, "refractive_index": 2.07, "bulk_modulus_gpa": 111.732, "shear_modulus_gpa": 42.754, "electronic_dielectric_constant": 4.056, "hse06_gap_between_levels_at_gamma_ev": 2.414, "failures": [], "structure_from_the_learned_potential": {"cubic_cell_side_angstrom": 10.698, "positions_angstrom": {"In": [[2.822, 6.128, 0.657], [6.544, 4.787, 4.174], [8.388, 2.247, 0.657], [1.223, 3.98, 5.657], [8.939, 9.788, 4.95], [6.91, 7.334, 7.108], [1.6, 0.721, 4.294], [8.972, 2.42, 5.54], [10.301, 5.521, 0.274], [6.434, 1.694, 3.729], [9.1, 0.201, 8.24], [5.052, 3.674, 0.556], [8.678, 4.88, 7.501], [1.321, 3.052, 1.764], [2.883, 3.287, 9.033], [3.571, 8.964, 6.999]], "Mg": [[1.343, 5.882, 3.416], [10.675, 2.977, 8.981], [9.338, 4.625, 3.067], [3.115, 8.976, 1.432], [6.384, 7.614, 4.194], [5.691, 4.421, 6.999], [7.614, 5.034, 10.292], [0.684, 8.5, 6.413], [4.147, 2.028, 6.078], [3.953, 1.248, 1.725], [6.298, 10.532, 6.166], [0.763, 8.341, 3.102]], "O": [[1.057, 3.864, 10.58], [6.697, 5.607, 8.431], [4.654, 10.178, 2.034], [7.108, 9.687, 10.37], [1.902, 10.096, 6.128], [2.272, 7.285, 2.315], [9.506, 1.525, 9.795], [10.384, 6.342, 2.288], [7.959, 3.291, 3.847], [6.9, 8.273, 2.404], [2.724, 5.084, 4.666], [8.134, 6.216, 3.909], [3.773, 2.038, 10.606], [10.228, 0.936, 4.407], [8.8, 4.188, 1.227], [9.867, 4.457, 5.74], [4.279, 10.639, 8.061], [8.571, 6.827, 0.192], [7.704, 0.821, 2.084], [2.19, 2.135, 5.816], [1.138, 6.728, 10.156], [3.55, 5.295, 9.429], [2.663, 1.992, 2.984], [7.409, 3.323, 6.892], [0.003, 1.414, 1.468], [8.937, 6.875, 6.982], [7.028, 0.415, 7.901], [3.222, 4.362, 1.686], [5.288, 8.12, 8.156], [10.121, 1.879, 7.219], [1.407, 4.275, 7.765], [0.574, 7.316, 4.832], [1.578, 1.518, 8.931], [9.841, 9.625, 6.765], [5.299, 2.588, 2.296], [6.776, 2.992, 10.157], [0.523, 4.015, 3.459], [9.373, 4.468, 9.319], [5.909, 5.522, 0.4], [9.635, 9.157, 3.064], [2.1, 9.933, 10.656], [5.248, 6.147, 3.257], [5.842, 6.014, 5.82], [2.144, 9.792, 3.154], [4.618, 2.953, 7.778], [7.67, 0.775, 5.137], [10.148, 9.542, 9.635], [4.325, 8.327, 5.118], [4.231, 7.683, 0.319], [4.902, 0.545, 4.975], [5.16, 3.353, 4.941], [1.942, 7.86, 7.803], [7.118, 8.817, 5.58]], "Zn": [[1.171, 0.932, 7.11], [4.031, 9.82, 3.903], [9.591, 0.38, 2.595], [8.626, 8.555, 10.25], [3.99, 6.468, 4.771], [9.582, 6.492, 5.179], [0.427, 0.45, 10.538], [6.484, 2.244, 8.392], [1.896, 6.013, 8.433], [5.829, 9.882, 9.031], [1.162, 8.574, 9.574], [6.541, 9.951, 1.498], [3.159, 0.428, 9.548], [5.643, 7.048, 1.551], [5.129, 6.572, 9.49], [3.764, 3.674, 3.514], [8.682, 7.411, 2.233]]}}, "structure_relaxed_by_dft": {"cubic_cell_side_angstrom": 10.681, "positions_angstrom": {"In": [[2.82, 6.129, 0.65], [6.529, 4.775, 4.15], [8.371, 2.248, 0.657], [1.214, 3.96, 5.648], [8.933, 9.763, 4.935], [6.913, 7.321, 7.102], [1.596, 0.717, 4.288], [8.953, 2.408, 5.526], [10.285, 5.511, 0.27], [6.423, 1.688, 3.718], [9.08, 0.21, 8.221], [5.034, 3.681, 0.55], [8.664, 4.864, 7.484], [1.32, 3.046, 1.758], [2.868, 3.281, 9.016], [3.569, 8.952, 6.988]], "Mg": [[1.35, 5.87, 3.412], [10.652, 2.976, 8.959], [9.327, 4.612, 3.059], [3.112, 8.973, 1.43], [6.367, 7.598, 4.2], [5.681, 4.404, 6.98], [7.6, 5.028, 10.274], [0.683, 8.482, 6.405], [4.14, 2.023, 6.068], [3.951, 1.26, 1.732], [6.299, 10.502, 6.143], [0.764, 8.324, 3.088]], "O": [[1.057, 3.851, 10.551], [6.694, 5.593, 8.416], [4.648, 10.173, 2.033], [7.093, 9.676, 10.354], [1.901, 10.074, 6.111], [2.282, 7.277, 2.315], [9.472, 1.537, 9.766], [10.386, 6.321, 2.282], [7.947, 3.281, 3.831], [6.887, 8.271, 2.422], [2.712, 5.075, 4.677], [8.124, 6.198, 3.895], [3.752, 2.043, 10.599], [10.209, 0.928, 4.393], [8.781, 4.186, 1.224], [9.847, 4.448, 5.727], [4.261, 10.621, 8.057], [8.553, 6.816, 0.209], [7.685, 0.823, 2.083], [2.189, 2.126, 5.812], [1.135, 6.713, 10.136], [3.553, 5.277, 9.418], [2.657, 1.987, 2.984], [7.395, 3.302, 6.88], [10.667, 1.429, 1.454], [8.938, 6.862, 6.978], [7.013, 0.4, 7.879], [3.198, 4.361, 1.687], [5.28, 8.103, 8.13], [10.112, 1.88, 7.199], [1.398, 4.267, 7.748], [0.577, 7.304, 4.822], [1.564, 1.514, 8.925], [9.825, 9.608, 6.756], [5.286, 2.608, 2.3], [6.755, 2.993, 10.147], [0.524, 4.003, 3.46], [9.356, 4.465, 9.307], [5.903, 5.525, 0.409], [9.622, 9.13, 3.045], [2.087, 9.916, 10.648], [5.232, 6.139, 3.25], [5.854, 6.003, 5.804], [2.14, 9.776, 3.141], [4.605, 2.94, 7.768], [7.658, 0.762, 5.118], [10.131, 9.535, 9.619], [4.333, 8.308, 5.115], [4.224, 7.691, 0.307], [4.894, 0.54, 4.972], [5.152, 3.352, 4.944], [1.946, 7.846, 7.789], [7.119, 8.792, 5.57]], "Zn": [[1.178, 0.921, 7.105], [4.02, 9.794, 3.898], [9.575, 0.37, 2.574], [8.613, 8.545, 10.244], [3.977, 6.455, 4.764], [9.568, 6.473, 5.17], [0.424, 0.461, 10.511], [6.47, 2.23, 8.386], [1.889, 6.003, 8.411], [5.813, 9.862, 9.015], [1.155, 8.559, 9.555], [6.535, 9.94, 1.501], [3.156, 0.425, 9.544], [5.634, 7.059, 1.549], [5.128, 6.567, 9.473], [3.749, 3.678, 3.516], [8.667, 7.391, 2.234]]}}, "run_times": ["r²SCAN response to a field in our DFT code, 4 runs (98 to 103 atoms): 26 to 28 s each on one H100."]}